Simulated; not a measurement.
{"series": "Core levels after a step on β-Si₃N₄(0001) with 6.0 NH₂ and 6.0 NH per nm²: first BCl₃ binds at N–H and loses Cl as HCl; and in this step HY replaces the grafted group's Cl with Y, releasing HCl", "what_changes": "the molecule HY", "about": "These values are gathered from the members' own records, and the series may have further members that aren't given here. A pair of members is compared in the methods that have both. The methods disagree on it if two put it in opposite orders, each by more than any stated margin, and it's otherwise too close to tell if one is within that margin. Signs are counted likewise. A percentage is null where the mean size is within the margin. Agreement between methods doesn't show that they're right.", "quantities": [{"quantity": "B 1s binding energy from the clean face's vacuum level, in eV", "methods_and_checks": ["Plane-wave PAW DFT in VASP 6.6.1, as the difference of total energies with and without a core hole, corrected on a surface for the hole's periodic images. Each functional takes the same structure, which r²SCAN+rVV10 in our DFT code relaxed, mostly from a learned potential's proposal. Each element's binding energies are tied to one measured line, so the functionals' agreement on their size shows little, and it's their changes between members that test them. The runs have a frozen core, and on our test molecules r²SCAN's 2p shifts of Al, Si, P and S were on average 6 to 7% larger than all-electron PySCF's, by up to 0.6 eV, and some metals' were off by as large a share or more. A small shift whose initial- and final-state parts nearly cancel can be off by a larger one. A member with unlike atoms of an element gives the sort that its note names. Unless the quantity names an element, that atom can be of another element from one member to the next, as the one that binds comes first. Outside metals each face has its own zero, its vacuum level, so a change of binding energy between faces includes that of their potentials, and spectra wouldn't show it as it stands. Members can differ in their site and coverage, and their own records have the known errors."], "members": [{"member": "NH₃", "note": "1s of B in BClH2N, bonded to N and Cl, and to N of the surface; its sort is unchecked against measurements", "r²SCAN": 195.19, "HSE06": 195.11, "PBEsol": 195.2}, {"member": "N₂H₄", "note": "1s of B in BClH3N2, bonded to N and Cl, and to N of the surface; its sort is unchecked against measurements", "r²SCAN": 195.16, "HSE06": 195.09, "PBEsol": 195.19}], "agreement": {"margin": 0.1, "all methods": {"on_each_member's_sign": {"agree": 2, "disagree": 0}, "on_each_pair's_order": {"agree": 0, "disagree": 0, "too_close_to_tell": 1}}, "HSE06 against r²SCAN": {"on_each_member's_sign": {"agree": 2, "disagree": 0}, "on_each_pair's_order": {"agree": 0, "disagree": 0, "too_close_to_tell": 1}, "mean_difference": -0.075, "mean_absolute_difference_as_percent_of_the_mean_size": 0.0, "mean_absolute_difference_in_changes_between_members_as_percent_of_their_mean_size": null}, "PBEsol against r²SCAN": {"on_each_member's_sign": {"agree": 2, "disagree": 0}, "on_each_pair's_order": {"agree": 0, "disagree": 0, "too_close_to_tell": 1}, "mean_difference": 0.02, "mean_absolute_difference_as_percent_of_the_mean_size": 0.0, "mean_absolute_difference_in_changes_between_members_as_percent_of_their_mean_size": null}}}, {"quantity": "Cl 2p3/2 binding energy from the clean face's vacuum level, in eV", "methods_and_checks": ["Plane-wave PAW DFT in VASP 6.6.1, as the difference of total energies with and without a core hole, corrected on a surface for the hole's periodic images. Each functional takes the same structure, which r²SCAN+rVV10 in our DFT code relaxed, mostly from a learned potential's proposal. Each element's binding energies are tied to one measured line, so the functionals' agreement on their size shows little, and it's their changes between members that test them. The runs have a frozen core, and on our test molecules r²SCAN's 2p shifts of Al, Si, P and S were on average 6 to 7% larger than all-electron PySCF's, by up to 0.6 eV, and some metals' were off by as large a share or more. A small shift whose initial- and final-state parts nearly cancel can be off by a larger one. A member with unlike atoms of an element gives the sort that its note names. Unless the quantity names an element, that atom can be of another element from one member to the next, as the one that binds comes first. Outside metals each face has its own zero, its vacuum level, so a change of binding energy between faces includes that of their potentials, and spectra wouldn't show it as it stands. Members can differ in their site and coverage, and their own records have the known errors."], "members": [{"member": "NH₃", "note": "2p3/2 of Cl in BClH2N, bonded to B; its sort is unchecked against measurements", "r²SCAN": 203.64, "HSE06": 203.64, "PBEsol": 203.62}, {"member": "N₂H₄", "note": "2p3/2 of Cl in BClH3N2, bonded to B; its sort is unchecked against measurements", "r²SCAN": 203.87, "HSE06": 203.88, "PBEsol": 203.87}], "agreement": {"margin": 0.1, "all methods": {"on_each_member's_sign": {"agree": 2, "disagree": 0}, "on_each_pair's_order": {"agree": 1, "disagree": 0}}, "HSE06 against r²SCAN": {"on_each_member's_sign": {"agree": 2, "disagree": 0}, "on_each_pair's_order": {"agree": 1, "disagree": 0}, "mean_difference": 0.005, "mean_absolute_difference_as_percent_of_the_mean_size": 0.0, "mean_absolute_difference_in_changes_between_members_as_percent_of_their_mean_size": 4.3}, "PBEsol against r²SCAN": {"on_each_member's_sign": {"agree": 2, "disagree": 0}, "on_each_pair's_order": {"agree": 1, "disagree": 0}, "mean_difference": -0.01, "mean_absolute_difference_as_percent_of_the_mean_size": 0.0, "mean_absolute_difference_in_changes_between_members_as_percent_of_their_mean_size": 8.7}}}, {"quantity": "N 1s binding energy from the clean face's vacuum level, in eV", "methods_and_checks": ["Plane-wave PAW DFT in VASP 6.6.1, as the difference of total energies with and without a core hole, corrected on a surface for the hole's periodic images. Each functional takes the same structure, which r²SCAN+rVV10 in our DFT code relaxed, mostly from a learned potential's proposal. Each element's binding energies are tied to one measured line, so the functionals' agreement on their size shows little, and it's their changes between members that test them. The runs have a frozen core, and on our test molecules r²SCAN's 2p shifts of Al, Si, P and S were on average 6 to 7% larger than all-electron PySCF's, by up to 0.6 eV, and some metals' were off by as large a share or more. A small shift whose initial- and final-state parts nearly cancel can be off by a larger one. A member with unlike atoms of an element gives the sort that its note names. Unless the quantity names an element, that atom can be of another element from one member to the next, as the one that binds comes first. Outside metals each face has its own zero, its vacuum level, so a change of binding energy between faces includes that of their potentials, and spectra wouldn't show it as it stands. Members can differ in their site and coverage, and their own records have the known errors."], "members": [{"member": "NH₃", "note": "1s of N in BClH2N, bonded to 2 H and B; its sort is unchecked against measurements", "r²SCAN": 402.54, "HSE06": 402.53, "PBEsol": 402.5}, {"member": "N₂H₄", "note": "1s of N in BClH3N2, bonded to 2 H and N; its sort is unchecked against measurements", "r²SCAN": 403.51, "HSE06": 403.55, "PBEsol": 403.47}], "agreement": {"margin": 0.1, "all methods": {"on_each_member's_sign": {"agree": 2, "disagree": 0}, "on_each_pair's_order": {"agree": 1, "disagree": 0}}, "HSE06 against r²SCAN": {"on_each_member's_sign": {"agree": 2, "disagree": 0}, "on_each_pair's_order": {"agree": 1, "disagree": 0}, "mean_difference": 0.015, "mean_absolute_difference_as_percent_of_the_mean_size": 0.0, "mean_absolute_difference_in_changes_between_members_as_percent_of_their_mean_size": 5.2}, "PBEsol against r²SCAN": {"on_each_member's_sign": {"agree": 2, "disagree": 0}, "on_each_pair's_order": {"agree": 1, "disagree": 0}, "mean_difference": -0.04, "mean_absolute_difference_as_percent_of_the_mean_size": 0.0, "mean_absolute_difference_in_changes_between_members_as_percent_of_their_mean_size": 0.0}}}, {"quantity": "shift from the substrate's own line, of a surface atom that the species has changed, in eV", "methods_and_checks": ["Plane-wave PAW DFT in VASP 6.6.1, as the difference of total energies with and without a core hole, corrected on a surface for the hole's periodic images. Each functional takes the same structure, which r²SCAN+rVV10 in our DFT code relaxed, mostly from a learned potential's proposal. Each element's binding energies are tied to one measured line, so the functionals' agreement on their size shows little, and it's their changes between members that test them. The runs have a frozen core, and on our test molecules r²SCAN's 2p shifts of Al, Si, P and S were on average 6 to 7% larger than all-electron PySCF's, by up to 0.6 eV, and some metals' were off by as large a share or more. A small shift whose initial- and final-state parts nearly cancel can be off by a larger one. A member with unlike atoms of an element gives the sort that its note names. Unless the quantity names an element, that atom can be of another element from one member to the next, as the one that binds comes first. Outside metals each face has its own zero, its vacuum level, so a change of binding energy between faces includes that of their potentials, and spectra wouldn't show it as it stands. Members can differ in their site and coverage, and their own records have the known errors."], "members": [{"member": "NH₃", "note": "1s of surface N bonded to H and Si, and to B of the species; its sort is unchecked against measurements", "r²SCAN": 1.09, "HSE06": 1.08, "PBEsol": 1.01}, {"member": "N₂H₄", "note": "1s of surface N bonded to H and Si, and to B of the species; its sort is unchecked against measurements", "r²SCAN": 1.15, "HSE06": 1.15, "PBEsol": 1.07}], "agreement": {"margin": 0.1, "all methods": {"on_each_member's_sign": {"agree": 2, "disagree": 0}, "on_each_pair's_order": {"agree": 0, "disagree": 0, "too_close_to_tell": 1}}, "HSE06 against r²SCAN": {"on_each_member's_sign": {"agree": 2, "disagree": 0}, "on_each_pair's_order": {"agree": 0, "disagree": 0, "too_close_to_tell": 1}, "mean_difference": -0.005, "mean_absolute_difference_as_percent_of_the_mean_size": 0.4, "mean_absolute_difference_in_changes_between_members_as_percent_of_their_mean_size": null}, "PBEsol against r²SCAN": {"on_each_member's_sign": {"agree": 2, "disagree": 0}, "on_each_pair's_order": {"agree": 0, "disagree": 0, "too_close_to_tell": 1}, "mean_difference": -0.08, "mean_absolute_difference_as_percent_of_the_mean_size": 7.1, "mean_absolute_difference_in_changes_between_members_as_percent_of_their_mean_size": null}}}]}